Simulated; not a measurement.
{"formula": "Y4CoSn", "space_group": "C2/c", "property": "Bader charges", "method": {"name": "r²SCAN, with Bader's analysis of the density", "program": "our DFT code", "known_error": "In our tests on over 100 crystals, our DFT code's and VASP's mean charges of an element differed by 0.01 e in the median, and by about 0.3 e at most, in perchlorates, where our DFT code's match a calculation with all the electrons."}, "notes": ["Sites are numbered by element in the order of the structure's list, and are given only where an element's atoms differ by 0.05 e or more.", "A Bader charge is not an oxidation state: in a salt it's usually smaller, and in an alloy it also counts how the atoms share the space.", "Our own script averages the atoms' charges, and gives any maximum of the density on a bond between two like atoms of a non-metal or metalloid to those atoms.", "Electrons between the atoms, as in an electride, count as an atom's unless the density has a maximum there.", "The values leave out spin–orbit coupling.", "The remaining notes are on the crystal's structure and ground state.", "r²SCAN puts the magnetic metals Cr, Fe and Co too low in energy beside many of their compounds, so one that has been made can seem unstable, most of all where that element is among its competing phases.", "r²SCAN can give a metal moments that are too large, or that the real one lacks, and can choose the wrong order."], "structure": {"cell": {"a": 8.637, "b": 13.054, "c": 6.159, "beta": 109.4}, "sites": [["Y", "8f", 0.1068, 0.1674, 0.0505], ["Y", "8f", 0.2172, 0.4257, 0.3849], ["Co", "4e", 0, 1.0003, 0.25], ["Sn", "4e", 0, 0.6265, 0.25]], "relaxed_in": "r²SCAN", "starting_structure": "a calculated one from the Alexandria database"}, "values": {"mean_charges_e": {"Y": 1.19, "Co": -2.41, "Sn": -2.35}, "charges_of_unlike_sites_e": {"Y1": 1.13, "Y2": 1.25}, "mean_basin_volumes_Å3": {"Y": 21.9, "Co": 29.5, "Sn": 46.5}}, "ground_state": {"method": "r²SCAN", "program": "our DFT code", "energy_above_hull_meV_per_atom": 82, "magnetic_order": "antiferromagnetic"}, "run_times": {"this_property": ["Our DFT code, r²SCAN single point with Bader charges (24 atoms, 144 k-points, spin-polarised): 2.7 min on 16 vCPUs (Intel Xeon)."]}}